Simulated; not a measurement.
{"formula": "NdB4", "space_group": "P4/mbm", "property": "orbital make-up of the electronic states", "method": {"name": "r²SCAN, with Löwdin's projections of the states", "program": "our DFT code", "known_error": "In our tests on 61 crystals, our DFT code and VASP agreed within 0.05 eV on a centre and 1 point on a share nine times in ten, but another choice of orbitals often changes a share by 10 to 60% of itself, and typically moves a centre by 0.1 eV, or by 0.3 for an early metal's d and 0.7 for a metal's p."}, "notes": ["Our DFT code projects the states on free atoms' orbitals, made orthogonal by Löwdin's method, and our own script averages over energy, so counts and shares are approximate.", "A shell's centre is the mean energy of the middle 80% of its filled states, over all its element's atoms, and its marks are the means around their 10% and 90% points. Its count includes its share of the bonds, so a formally empty shell has one too.", "Energies are from the Fermi level, and states are counted down to −17 eV. A shell may have gaps between its marks, so its centre is a mean and needn't be a level. Weight in a distant band can pull a mark far out, and the centre too.", "Densities of states are of both spins, and are converged to about 5%, except beside narrow peaks and in dips. Those at the Fermi level are averaged over about 0.1 eV, so beside a steep edge they take in its tail.", "The rest of the states lies in shells that aren't named, such as most elements' outer s, or in no orbital, as between the atoms. Most metals' empty p shells aren't projected on, so their neighbours' counts and shares take in part of that weight.", "The d shell of Nd is wide enough to take in part of the neighbours' states, so its weight in the filled states and at the Fermi level can be too high.", "The remaining notes are on the crystal's structure and ground state.", "Nd is calculated as trivalent, with its 4f electrons held in the core, so their moment and levels are left out. Its PAW file is pslibrary's, regenerated with an added f projector that was set by agreement with VASP."], "values": {"filled_shells": {"Nd 5d": {"electrons_per_atom": 2.0, "centre_eV": -3.82, "lower_mark_eV": -9.4, "upper_mark_eV": -0.7}, "B 2p": {"electrons_per_atom": 2.4, "centre_eV": -4.92, "lower_mark_eV": -10.6, "upper_mark_eV": -1.7}}, "states_at_the_fermi_level_per_eV_per_atom": 0.091, "mean_states_per_eV_per_atom_in_ranges_from_the_fermi_level": {"−1.5 to 0 eV": 0.15, "−0.3 to 0 eV": 0.1, "0 to 0.3 eV": 0.082, "0 to 1.5 eV": 0.13}, "shares_at_the_fermi_level_percent": {"B 2p": 48, "Nd 5d": 47, "the rest": 5}, "states_at_the_fermi_level_per_eV_per_atom_of_its_element": {"Nd 5d": 0.21, "B 2p": 0.054}}, "structure": {"cell": {"a": 7.239, "c": 4.12}, "sites": [["Nd", "4g", 0.1824, 0.6824, 0], ["B", "4e", 0, 0, 0.2051], ["B", "4h", 0.4117, 0.9117, 0.5], ["B", "8j", 0.0388, 0.1737, 0.5]], "relaxed_in": "r²SCAN", "starting_structure": "a measured one from the Crystallography Open Database"}, "ground_state": {"method": "r²SCAN", "program": "our DFT code", "energy_above_hull_meV_per_atom": 0, "magnetic_order_without_4f_moments": "none"}, "notes_on_the_results": {"notes": ["Within 1.5 eV of the Fermi level the density of states, per eV and atom and averaged over about 0.1 eV, is highest (0.30) at the lower end of that range. Within 1.5 eV of the Fermi level it is lowest (0.077) at +0.10 eV."]}, "run_times": {"this_property": ["Our DFT code, r²SCAN single point with density of states (20 atoms, 225 k-points, 1,296-point k-mesh for the density of states): 16 s on 16 vCPUs (AMD EPYC)."]}}